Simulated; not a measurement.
{"material": "amorphous Si₅₂Al₄₈ oxynitride with 16% N", "family": "silicate glasses and oxynitrides", "design": {"base": "Si", "second": "Al", "second_percent": 48, "third": null, "third_percent": 0, "fourth": null, "fourth_percent": 0, "nitrogen": 16}, "nominal_atomic_percent": {"Al": 18.25, "N": 9.92, "O": 52.06, "Si": 19.77}, "method": "The learned potential PET-MAD-S 1.6 cooled 6 melts of about 101 atoms (starting temperature 4100 to 4300 K) at 90 to 95 K/ps, with its pressure corrected to DFT's, to 45% of their starting temperature, and then to 300 K in a few ps. r²SCAN+rVV10 then relaxed each glass's atoms and volume at 0 K. Springs kept the hot anions from pairing. So fast a quench leaves more disorder than a real glass has, and the composition may really crystallise or unmix. VASP then calculated the cells in r²SCAN+rVV10 at one k-point, without spin. A cell counts as relaxed if no force is over 0.15 eV/Å. A learned potential proposes how the ions follow a strain or a field, and directions in which it slides are pinned. That can leave one cell's modulus a fifth too high. The moduli are Voigt's averages, an upper bound. Neighbours are counted within 1.32 times the cation's usual distance to its three nearest anions, and their means are over the cations. The mean bond length averages each kind of bond's median. The formation energy is from the elements' crystals and molecules, whose runs had their own cutoff and k-meshes, with no correction. The electrons' responses are plain r²SCAN's. The spectrum is of independent electrons on a finer mesh, with the empty bands raised by HSE06's shift. Tauc's line is fitted where α is 30,000 to 200,000 per cm, and no gap is given where it ends well below the cells' lowest transitions. The index is at 633 nm, from ε∞ in a finite field, with that spectrum's dispersion.", "check_against_measurements": {"summary": "Against measurements on dense films and bulk glasses of oxides and oxynitrides, this method's mean error, and its root-mean-square error in a change, were: density 1% low and 5% (45 cases); Young's modulus 18% low and 21% (29 cases); index 1% high and 3% (34 cases); dielectric constant κ 3% low and 37% (76 cases); Tauc gap 13% low and 23% (31 cases, and 1 with no value). Over amorphous materials of all sorts, they were 1% high and 2% for 50 bond lengths, and 1% high and 13% for 53 coordination numbers. No formation energy or thermal conductivity was compared.", "properties": {"density": {"bar": "met", "least_change_taken_as_resolved": "12%"}, "Young's modulus": {"bar": "missed, with an error in a change of 21% (23% among films), against a bar of 11% and 64% for predicting no change", "least_change_taken_as_resolved": "26%"}, "refractive index": {"bar": "missed, with an error in a change of 4.1% among films, against a bar of 3.5% and 19% for predicting no change", "least_change_taken_as_resolved": "7%"}, "dielectric constant κ": {"bar": "missed, with an error in a change of 37% (45% among films), against a bar of 15% and 90% for predicting no change", "least_change_taken_as_resolved": "45%"}, "Tauc gap": {"bar": "missed, with an error in a change of 23%, against a bar of 9% and 39% for predicting no change", "least_change_taken_as_resolved": "26%"}, "mean bond length": {"bar": "missed, with an error in a change of 2.7% among films, against a bar of 2% and 22% for predicting no change", "least_change_taken_as_resolved": "4%"}, "mean coordination number": {"bar": "missed, with an error in a change of 13% (15% among films), against a bar of 10% and 69% for predicting no change", "least_change_taken_as_resolved": "17%"}}}, "density_g_per_cm3": {"mean": 2.801, "standard_error": 0.037, "cells": 6}, "youngs_modulus_gpa": {"mean": 123.143, "standard_error": 3.889, "cells": 6}, "refractive_index": {"mean": 1.667, "standard_error": 0.009, "cells": 4}, "static_dielectric_constant": {"mean": 6.985, "standard_error": 0.163, "cells": 4}, "tauc_gap_ev": {"mean": 5.807, "standard_error": 0.064, "cells": 4}, "mean_coordination": {"mean": 4.178, "standard_error": 0.031, "cells": 6}, "mean_bond_length_angstrom": {"mean": 1.735, "standard_error": 0.003, "cells": 6}, "formation_energy_ev_per_atom": {"mean": -2.701, "standard_error": 0.007, "cells": 6}, "reuss_lower_bound_on_youngs_modulus_gpa": 115.989, "neighbours": {"Al": {"N": {"number": 0.764, "median_distance_angstrom": 1.867}, "O": {"number": 3.564, "median_distance_angstrom": 1.814}}, "N": {"Al": {"number": 1.4, "median_distance_angstrom": 1.867}, "Si": {"number": 1.817, "median_distance_angstrom": 1.712}}, "O": {"Al": {"number": 1.244, "median_distance_angstrom": 1.814}, "Si": {"number": 1.194, "median_distance_angstrom": 1.631}}, "Si": {"N": {"number": 0.908, "median_distance_angstrom": 1.712}, "O": {"number": 3.133, "median_distance_angstrom": 1.631}}}, "spectrum": {"note": "Near and below the gap it includes the defect states that so fast a quench leaves.", "photon_energy_ev": [4.8, 5.3, 5.8, 6.3, 6.8, 7.3, 7.8, 8.3, 8.8], "epsilon_2": [0.002, 0.013, 0.049, 0.108, 0.217, 0.43, 0.636, 0.95, 1.324]}, "notes_on_the_results": {"remarks": ["HSE06's highest filled and lowest empty levels at Γ, which may be a defect's, lie 5.10, 5.00, 4.76, 4.29 eV apart in the cells. It puts the six levels on each side of the gap 1.02 eV further apart, on average, than r²SCAN does.", "Tauc's line is fitted to the cells' mean r²SCAN spectrum of independent electrons, raised by that much, where α is 30,000 to 200,000 cm⁻¹. α first reaches 10,000 cm⁻¹ at 5.90 eV and 100,000 cm⁻¹ at 7.55 eV.", "The cells' own indices are 1.660, 1.692, 1.662, 1.654, and those cells' mean density is 2.837 g/cm³."]}, "run_times": ["melt and quench on the learned potential PET-MAD-S 1.6 (with VASP's single points, to correct its pressure), 6 runs (100 to 105 atoms): 4,700 to 5,050 s each on 4 vCPUs (AMD EPYC).", "r²SCAN+rVV10 relaxation in VASP, 6 runs (100 to 105 atoms): 164 to 371 s each on 16 vCPUs (AMD EPYC, Intel Xeon).", "r²SCAN response to a field in VASP, 4 runs (100 to 105 atoms): 470 to 1,379 s each on 16 vCPUs (AMD EPYC, Intel Xeon).", "r²SCAN+rVV10 force constants in VASP, 4 runs (100 to 105 atoms): 327 to 709 s each on 16 vCPUs (AMD EPYC, Intel Xeon).", "r²SCAN+rVV10 elastic constants in VASP, 6 runs (100 to 105 atoms): 540 to 923 s each on 16 vCPUs (AMD EPYC, Intel Xeon).", "HSE06 levels in VASP, 4 runs (100 to 105 atoms): 92 to 145 s each on 16 vCPUs (AMD EPYC, Intel Xeon).", "r²SCAN optical spectrum in VASP, 4 runs (100 to 105 atoms): 357 to 500 s each on 16 vCPUs (AMD EPYC, Intel Xeon)."]}